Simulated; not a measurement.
{"formula": "CaMg2Pd3", "space_group": "P4/mmm", "property": "Bader charges", "method": {"name": "r²SCAN, with Bader's analysis of the density", "program": "our DFT code", "known_error": "In our tests on over 100 crystals, our DFT code's and VASP's mean charges of an element differed by 0.01 e in the median, and by about 0.3 e at most, in perchlorates, where our DFT code's match a calculation with all the electrons."}, "notes": ["Sites are numbered by element in the order of the structure's list, and are given only where an element's atoms differ by 0.05 e or more.", "A Bader charge is not an oxidation state: in a salt it's usually smaller, and in an alloy it also counts how the atoms share the space.", "Our own script averages the atoms' charges, and gives any maximum of the density on a bond between two like atoms of a non-metal or metalloid to those atoms.", "Electrons between the atoms, as in an electride, count as an atom's unless the density has a maximum there."], "values": {"mean_charges_e": {"Ca": 1.3, "Mg": 1.58, "Pd": -1.49}, "charges_of_unlike_sites_e": {"Pd1": -1.55, "Pd2": -1.45}, "mean_basin_volumes_Å3": {"Ca": 13.2, "Mg": 5.7, "Pd": 26.9}}, "structure": {"cell": {"a": 3.245, "c": 10.004}, "sites": [["Ca", "1a", 0, 0, 0], ["Mg", "2g", 0, 0, 0.3454], ["Pd", "1d", 0.5, 0.5, 0.5], ["Pd", "2h", 0.5, 0.5, 0.1969]], "relaxed_in": "r²SCAN", "starting_structure": "a calculated one from the Alexandria database"}, "ground_state": {"method": "r²SCAN", "program": "our DFT code", "energy_above_hull_meV_per_atom": 42, "magnetic_order": "none"}, "run_times": {"this_property": ["Our DFT code, r²SCAN single point with Bader charges (6 atoms, 864 k-points): 13 s on 4 vCPUs (AMD EPYC)."]}}